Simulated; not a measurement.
{"formula": "Ni2PdTiO6", "space_group": "R3", "property": "lattice thermal conductivity", "of": {"temperature_K": 600}, "method": {"name": "the phonons' Boltzmann equation with three-phonon, four-phonon and isotope scattering but none by spins, and wave-like tunnelling between branches, on forces from r²SCAN+U", "program": "The DFT code, phono3py 4.13 and FourPhonon 1.3, with our own scripts for the force constants", "known_error": "In our test of r²SCAN near 300 K on 44 crystals that are bonded in three dimensions, it lay typically 13% above single crystals' measured values and 50% above polycrystals', and one in ten was off by a factor of 2. None of those was a metal or a magnet, or held hydrogen."}, "notes": ["Ni and Pd are ordered here on sites with like surroundings, over which a real sample may mix them at random. The conductivity is the ordered model's. Scattering by disorder is left out, so the disordered alloy's may be several times lower, above all where it mixes unlike masses.", "The conductivity is a mean over directions, for the perfect lattice as it is at 0 K, whether or not that survives to this temperature.", "The force constants were fitted to the forces in 142 randomly displaced supercells, with Born charges found by perturbation theory with PBEsol+U, on the crystal as relaxed in that, with a U of 6.2 eV on Ni.", "The forces are those of the ferrimagnetic state that was calculated, at 0 K. Heat that the spins carry is left out, and so is their scattering of phonons. That scattering would lower the lattice's part, above all where the spins are disordered. In our test at 300 K, MnF₂, MnO and MnTe, and NiO and Fe₂O₃ with a U, came out at 0.7 to 1.4 times their measured conductivities, but Cr₂O₃ at 3.4 times.", "The strongest bonds set the cubic forces' share, which says little of a loosely held atom.", "The carriers' medians are weighted by the heat that each mode carries, and that of the free path needn't be the product of the other two. These medians follow whichever modes still carry the heat, so more scattering can raise them.", "Branches are counted from the lowest at each wavevector.", "The phonons' mesh has 1,089 wavevectors, and a listed mode's share of the heat is that of all its equivalent wavevectors together. The modes nearest Γ also stand for the longer waves that the mesh misses, so their shares, and those of the lowest frequencies, depend on the mesh.", "Tunnelling between branches is in the conductivity, and is left out of the shares of the heat and of the medians.", "An element's sites are numbered in the order in which the structure lists them.", "The heat capacity and the diffusivity too are the vibrations' alone.", "Wavevectors q are in the reciprocal axes of the conventional cell.", "The remaining notes are on the crystal's structure and ground state.", "In our tests on oxides of divalent Mn or Ni, the gap in r²SCAN with a U was mostly too narrow, by up to 1.8 eV.", "r²SCAN+U can choose the wrong magnetic order, or give one to a crystal that really has none."], "values": {"conductivity_W_per_m_K": 6.7, "conductivity_by_axis_W_per_m_K": {"a": 6.7, "b": 6.7, "c": 6.7}, "isotopically_pure_conductivity_W_per_m_K": 6.7, "conductivity_in_100_nm_grains_W_per_m_K": 4.8, "conductivity_by_axis_within_one_100_nm_grain_W_per_m_K": {"a": 4.8, "b": 4.8, "c": 4.7}, "frequency_below_which_heat_is_carried_in_100_nm_grains_cm-1": {"50%": 101, "90%": 216}, "percent_of_heat_by_the_lowest_three_branches_in_100_nm_grains": 82, "lattice_thermal_diffusivity_mm2_per_s": 1.8, "isochoric_heat_capacity_MJ_per_m3_K": 3.78, "heat_carriers": {"median_free_path_nm": 28, "median_speed_km_per_s": 3.7, "median_lifetime_ps": 6.4, "percent_of_heat_capacity_that_carries_half_the_heat": 0.64}, "frequency_below_which_heat_is_carried_cm-1": {"50%": 80, "90%": 192}, "percent_of_heat_by_frequency_cm-1": {"0 to 50": 18, "50 to 75": 25, "75 to 100": 18, "100 to 125": 16, "125 to 150": 8, "150 to 175": 3, "175 to 200": 2, "200 to 225": 4, "225 to 250": 2, "over 250": 4}, "percent_of_heat_by_branch": {"1": 35, "2": 24, "3": 29, "4": 2, "5": 1, "6": 1, "7 to 30": 9}, "modes_that_carry_the_most_heat": [{"branch": 3, "at": "q = (1/11, 0, 0)", "equivalent_wavevectors": 6, "frequency_cm-1": 51, "speed_km_per_s": 7.3, "lifetime_ps": 26, "percent_of_heat": 8.2}, {"branch": 3, "at": "q = (0, 0, 1/3)", "equivalent_wavevectors": 2, "frequency_cm-1": 56, "speed_km_per_s": 6.9, "lifetime_ps": 31, "percent_of_heat": 4.0}, {"branch": 1, "at": "q = (1/11, 0, 0)", "equivalent_wavevectors": 6, "frequency_cm-1": 26, "speed_km_per_s": 3.8, "lifetime_ps": 40, "percent_of_heat": 3.4}, {"branch": 1, "at": "q = (1/11, 0, 1/3)", "equivalent_wavevectors": 6, "frequency_cm-1": 38, "speed_km_per_s": 3.6, "lifetime_ps": 38, "percent_of_heat": 3.0}, {"branch": 2, "at": "q = (1/11, 0, 0)", "equivalent_wavevectors": 6, "frequency_cm-1": 30, "speed_km_per_s": 4.4, "lifetime_ps": 23, "percent_of_heat": 2.6}, {"branch": 1, "at": "q = (0, 1/11, 1/3)", "equivalent_wavevectors": 6, "frequency_cm-1": 37, "speed_km_per_s": 3.6, "lifetime_ps": 33, "percent_of_heat": 2.5}, {"branch": 3, "at": "q = (1/11, 0, 1/3)", "equivalent_wavevectors": 6, "frequency_cm-1": 79, "speed_km_per_s": 7.2, "lifetime_ps": 7.5, "percent_of_heat": 2.3}, {"branch": 2, "at": "q = (0, 1/11, 1/3)", "equivalent_wavevectors": 6, "frequency_cm-1": 43, "speed_km_per_s": 4.2, "lifetime_ps": 21, "percent_of_heat": 2.2}], "heat_capacity_weighted_anharmonic_linewidth_percent_of_frequency": 3.4, "cubic_forces_at_classical_thermal_displacements_percent_of_harmonic": 21, "four_phonon_percent_of_heat_carrying_phonons_scattering": 8, "tunnelling_percent_of_conductivity": 9}, "structure": {"cell": {"a": 5.054, "c": 13.764}, "sites": [["Ni", "3a", 0, 0, 0], ["Ni", "3a", 0, 0, 0.4931], ["Pd", "3a", 0, 0, 0.6936], ["Ti", "3a", 0, 0, 0.2019], ["O", "9b", 0.0315, 0.6852, 0.2658], ["O", "9b", 0.037, 0.3549, 0.7672]], "relaxed_in": "r²SCAN+U (U = 2.4 eV on Ni and 1.4 eV on Ti)", "starting_structure": "a calculated one from the Alexandria database"}, "ground_state": {"method": "r²SCAN+U", "program": "dft", "energy_above_hull_meV_per_atom": 53, "magnetic_order": "ferrimagnetic"}, "notes_on_the_results": {"notes": ["The conductivity would be 8% higher without four-phonon scattering, and unchanged in the relaxation-time approximation.", "Our own correction for the longest sound waves, which phono3py's mesh samples poorly, gives 13% of the conductivity.", "The grains' walls are taken to scatter every phonon. The conductivity in grains includes 0.59 W/(m K) of tunnelling, which was calculated again with the walls' scattering added to the modes' widths. The values by axis within one grain include tunnelling.", "Tunnelling isn't calculated again for the mean values without four-phonon scattering and with one isotope of each element, but is held at 0.58 W/(m K).", "By the fitted force constants, the lowest optical mode at Γ is 185 cm⁻¹, moving the atoms mostly along c, with 73% of its kinetic energy on Ni (42% on Ni2 and 30% on Ni1) and 21% on Ti; and the lowest mode of the waves that double the cell, at q = (0, 1/2, 1), is 125 cm⁻¹, with 36% of its kinetic energy on Ni (19% on Ni2 and 16% on Ni1), 31% on Pd, 20% on O (11% on O1) and 13% on Ti. A mode can be low because its atoms are heavy, so these shares needn't show which atom is held most loosely.", "A separate calculation of its harmonic spectrum, by frozen waves, found no imaginary mode at its own wavevectors.", "The remaining notes are on the crystal's structure and ground state.", "Its opposed Ni moments are equal, as in an antiferromagnet, and it counts as ferrimagnetic only because no symmetry relates their sites."]}, "run_times": {"this_property": ["Drawing of randomly displaced supercells: 2 s on 4 vCPUs (AMD EPYC).", "r²SCAN+U single point, 146 runs (spin-polarised): from 10 s (30 atoms, 18 k-points) to 83 s (50 atoms, 50 k-points) on 16 vCPUs, summing to 56 min.", "PBEsol+U single point, 2 runs (10 atoms, spin-polarised): 12 s (98 k-points) and 27 s (432 k-points) on 4 vCPUs (AMD EPYC).", "PBEsol+U relaxation (10 atoms, 98 k-points, spin-polarised, 5 steps): 18 s on 4 vCPUs (AMD EPYC).", "PBEsol+U single point with band energies (10 atoms, 432 k-points, bands at 93 k-points, spin-polarised): 11 s on 16 vCPUs (AMD EPYC).", "PBEsol+U single point with band energies, 2 runs (10 atoms, 432 k-points, spin-polarised): 27 s (bands at 38 k-points) and 27 s (bands at 15 k-points) on 4 vCPUs (AMD EPYC).", "PBEsol+U DFPT permittivity and Born charges with their ground state (10 atoms, 6×6×6 k-mesh, further k-points of its own for the field's response, spin-polarised): 38 s on 16 vCPUs (AMD EPYC).", "phono3py and FourPhonon, phonon Boltzmann transport with three-phonon scattering and randomly sampled four-phonon processes, after a fit of force constants to given forces (10 atoms, 1,089 three-phonon q-points): 3.9 min on 16 vCPUs (Intel Xeon).", "Together these used 16 vCPU-hours."]}}